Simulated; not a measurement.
{"material": "Ga(010) on V-ended VB₂(0001) (aluminium diboride structure)", "family": "metal films on borides", "design": {"metal": "Ga(010)", "substrate": "VB2(0001):V"}, "interface": "Ga(010) on V-ended VB₂(0001) (aluminium diboride structure)", "metal_structure": "α-gallium", "model": "A clean film on a clean face, at 0 K. It is strained to a common cell with at least six of its atoms to a layer, and never to a smaller one or a multiple of that, even where the two lattices match, so it usually meets the face at many different sites. The work of adhesion is the work to part them, or twice the metal's surface energy if that is less. The contact angle follows from it by the Young–Dupré equation.", "method": "r²SCAN+rVV10 with PAW at 450 eV, in the DFT code. The learned potential PET-MAD searched for the face's reconstruction and the film's placing, and DFT relaxed the lowest that it found, with the ceramic's lower half held and the film's outer layers rigid. There is no dipole correction. Each material's crystal and surface energy, and an insulator's band edges, were calculated once beforehand, and aren't among this design's timed runs.", "check_against_measurements": {"summary": "The work of adhesion was compared with published wetting, mostly read at second hand (Samsonov 1973, Passerone 2006 and 2007, and others). Nearly all is of liquid drops, whose works were divided by 0.78, the median ratio of the liquids' measured tensions to the calculated surface energies. On 18 pairs, changes were 1.21 J/m² off, against 1.36 for predicting none. All 18 were calculated to wet fully, though 13 were measured at over 90°, perhaps on oxidised faces. Each value is then twice the metal's surface energy, whatever the substrate. With one disputed pair, Cu on TiB₂, the method is no better than predicting no change. The height is unchecked. Those pairs are all on TiB₂, ZrB₂ and HfB₂, so the other borides are unchecked, as are films of Sb, Bi and compounds.", "properties": {"work of adhesion": {"bar": "missed, with an error in a change of 1.21 J/m² where at most 0.45 was allowed, and 55% of signs right where 80% were needed", "least_change_taken_as_resolved": "1.3 J/m²"}}}, "known_limit": "The work to part is the strained film's, while the metal's surface energy is the unstrained one. The contact angle, the cap on the work of adhesion and any interface energy therefore mix the two, and may be biased where the strain changes the film's area by over 5%, as it does in this cell. The size of that bias wasn't calculated.", "caution": "Some of these results are doubtful; see the notes after them.", "work_of_adhesion_J_per_m2": 2.64, "work_to_part_J_per_m2": 3.99, "work_to_part_before_sides_relax_J_per_m2": 4.26, "work_to_part_by_PET_MAD_J_per_m2": 3.76, "given_back_as_sides_relax_J_per_m2": {"film": 0.22, "ceramic": 0.05}, "contact_angle_degrees": 0, "metal_surface_energy_J_per_m2": 1.32, "ceramic_surface_energy_mean_of_both_faces_J_per_m2": 3.79, "first_layer_above_highest_ceramic_atom_angstrom": 2.01, "first_layer_to_nearest_ceramic_atom": {"Ga–B": {"least_angstrom": 3.37, "mean_angstrom": 3.44, "film_atoms": 10, "film_atoms_near_the_least": 10, "near_means_within_angstrom": 0.35}, "Ga–V": {"least_angstrom": 2.55, "mean_angstrom": 2.61, "film_atoms": 10, "film_atoms_near_the_least": 10, "near_means_within_angstrom": 0.35}}, "in_the_top_angstrom_of_a_cell_of_the_bare_face": "1 V", "area_angstrom2": 92.5, "film_principal_strains": [-0.02, -0.0576], "angle_as_laid_between_film_shortest_in_plane_bond_and_face_shortest_repeat_degrees": 12.0, "k_mesh": [4, 2, 1], "crystals": ["Ga is indexed in Cmce, with a = 4.461 Å, b = 7.564 Å, c = 4.491 Å, as DFT relaxed it."], "structure_relaxed_by_PET_MAD": {"cell_angstrom": [[5.967, 0.0, 0.0], [2.983, 15.502, 0.0], [0.0, 0.0, 30.015]], "elements": ["B", "B", "B", "B", "B", "B", "B", "B", "B", "B", "B", "B", "B", "B", "B", "B", "B", "B", "B", "B", "B", "B", "B", "B", "V", "V", "V", "V", "V", "V", "V", "V", "V", "V", "V", "V", "B", "B", "B", "B", "B", "B", "B", "B", "B", "B", "B", "B", "B", "B", "B", "B", "B", "B", "B", "B", "B", "B", "B", "B", "V", "V", "V", "V", "V", "V", "V", "V", "V", "V", "V", "V", "B", "B", "B", "B", "B", "B", "B", "B", "B", "B", "B", "B", "B", "B", "B", "B", "B", "B", "B", "B", "B", "B", "B", "B", "V", "V", "V", "V", "V", "V", "V", "V", "V", "V", "V", "V", "Ga", "Ga", "Ga", "Ga", "Ga", "Ga", "Ga", "Ga", "Ga", "Ga", "Ga", "Ga", "Ga", "Ga", "Ga", "Ga", "Ga", "Ga", "Ga", "Ga", "Ga", "Ga", "Ga", "Ga", "Ga", "Ga", "Ga", "Ga", "Ga", "Ga", "Ga", "Ga", "Ga", "Ga", "Ga", "Ga", "Ga", "Ga", "Ga", "Ga", "Ga", "Ga", "Ga", "Ga", "Ga", "Ga", "Ga", "Ga", "Ga", "Ga", "Ga", "Ga", "Ga", "Ga", "Ga", "Ga", "Ga", "Ga", "Ga", "Ga"], "positions_angstrom": [[5.967, 1.723, 5.5], [2.984, 1.723, 5.5], [1.492, 4.307, 5.5], [4.475, 4.307, 5.5], [2.984, 6.89, 5.5], [7.459, 9.474, 5.5], [5.967, 6.89, 5.5], [4.475, 9.474, 5.5], [2.984, 12.058, 5.5], [5.967, 12.058, 5.5], [4.475, 14.642, 5.5], [7.459, 14.642, 5.5], [1.492, 0.862, 5.5], [4.475, 0.862, 5.5], [2.984, 3.446, 5.5], [5.967, 3.446, 5.5], [4.475, 6.029, 5.5], [2.984, 8.613, 5.5], [1.492, 6.029, 5.5], [5.967, 8.613, 5.5], [4.475, 11.197, 5.5], [7.459, 11.197, 5.5], [5.967, 13.78, 5.5], [2.984, 13.78, 5.5], [5.967, 0.0, 7.028], [2.983, 0.0, 7.028], [1.492, 2.584, 7.028], [4.475, 2.584, 7.028], [2.983, 5.168, 7.028], [7.458, 7.751, 7.028], [5.967, 5.168, 7.028], [4.475, 7.751, 7.028], [2.983, 10.335, 7.028], [5.967, 10.335, 7.028], [4.475, 12.919, 7.028], [7.458, 12.919, 7.028], [5.967, 1.722, 8.507], [2.983, 1.722, 8.507], [1.492, 4.306, 8.507], [4.475, 4.306, 8.507], [2.983, 6.89, 8.507], [7.459, 9.474, 8.507], [5.967, 6.89, 8.507], [4.475, 9.474, 8.507], [2.983, 12.057, 8.507], [5.967, 12.057, 8.507], [4.475, 14.641, 8.507], [7.459, 14.641, 8.507], [1.492, 0.861, 8.507], [4.475, 0.861, 8.507], [2.983, 3.445, 8.507], [5.967, 3.445, 8.507], [4.475, 6.029, 8.507], [2.983, 8.612, 8.507], [1.492, 6.029, 8.507], [5.967, 8.612, 8.507], [4.475, 11.196, 8.507], [7.458, 11.196, 8.507], [5.967, 13.78, 8.507], [2.983, 13.78, 8.507], [0.001, -0.002, 10.006], [2.984, -0.002, 10.007], [1.493, 2.584, 9.995], [4.476, 2.583, 9.995], [2.984, 5.168, 9.998], [1.493, 7.753, 9.994], [5.967, 5.168, 9.998], [4.476, 7.752, 9.995], [2.984, 10.338, 10.007], [5.968, 10.338, 10.006], [4.476, 12.919, 10.003], [7.46, 12.919, 10.01], [5.969, 1.719, 11.534], [2.983, 1.718, 11.534], [1.492, 4.31, 11.53], [4.476, 4.309, 11.55], [2.985, 6.889, 11.543], [7.46, 9.482, 11.558], [5.966, 6.89, 11.543], [4.475, 9.477, 11.562], [2.981, 12.06, 11.564], [5.971, 12.06, 11.56], [4.477, 14.642, 11.543], [7.459, 14.64, 11.557], [1.493, 0.86, 11.562], [4.475, 0.856, 11.558], [2.983, 3.448, 11.543], [5.968, 3.448, 11.544], [4.475, 6.028, 11.53], [2.985, 8.62, 11.534], [1.492, 6.029, 11.55], [5.966, 8.619, 11.534], [4.475, 11.198, 11.544], [7.46, 11.2, 11.557], [5.971, 13.78, 11.563], [2.981, 13.78, 11.562], [8.957, 15.493, 12.946], [5.962, 15.49, 12.957], [1.496, 2.596, 12.916], [4.475, 2.568, 12.882], [2.984, 5.168, 12.928], [7.463, 7.767, 12.88], [5.967, 5.168, 12.927], [4.473, 7.741, 12.916], [2.99, 10.348, 12.958], [5.963, 10.347, 12.946], [4.478, 12.92, 12.908], [7.459, 12.919, 12.956], [4.485, 5.907, 15.033], [3.076, 2.011, 14.964], [7.498, 14.675, 15.115], [4.563, 11.497, 15.09], [2.895, 8.325, 14.967], [6.048, 8.335, 14.931], [1.493, 4.447, 15.035], [5.894, 2.014, 14.94], [4.401, 14.36, 15.085], [7.42, 11.16, 15.122], [3.167, 3.765, 16.889], [0.179, 0.444, 16.879], [6.122, 12.999, 16.834], [3.108, 9.98, 16.86], [6.199, 6.65, 16.876], [2.809, 6.576, 16.895], [5.742, 3.712, 16.875], [5.852, 15.862, 16.867], [2.859, 12.841, 16.835], [5.779, 9.878, 16.886], [3.256, 6.985, 19.309], [6.239, 3.885, 19.309], [3.256, 0.784, 19.309], [3.256, 13.186, 19.309], [6.239, 10.086, 19.309], [5.732, 6.458, 19.309], [2.748, 3.358, 19.309], [8.715, 15.759, 19.309], [5.732, 12.659, 19.309], [2.748, 9.558, 19.309], [1.764, 5.435, 20.734], [4.748, 2.334, 20.734], [4.748, 14.736, 20.734], [7.731, 11.636, 20.734], [4.748, 8.535, 20.734], [4.24, 4.908, 20.734], [1.257, 1.807, 20.734], [7.224, 14.209, 20.734], [4.24, 11.109, 20.734], [7.224, 8.008, 20.734], [4.747, 5.435, 23.091], [1.764, 2.334, 23.091], [7.731, 14.736, 23.091], [4.747, 11.636, 23.091], [1.764, 8.536, 23.091], [4.24, 8.008, 23.091], [1.257, 4.908, 23.091], [4.24, 1.807, 23.091], [4.24, 14.209, 23.091], [7.224, 11.109, 23.091], [3.256, 3.885, 24.516], [0.272, 0.784, 24.516], [6.239, 13.186, 24.516], [3.256, 10.086, 24.516], [6.239, 6.985, 24.516], [2.748, 6.458, 24.516], [5.732, 3.358, 24.516], [5.732, 15.759, 24.516], [2.748, 12.659, 24.516], [5.732, 9.558, 24.516]]}, "structure_relaxed_by_DFT": {"cell_angstrom": [[5.967, 0.0, 0.0], [2.983, 15.502, 0.0], [0.0, 0.0, 30.015]], "elements": ["B", "B", "B", "B", "B", "B", "B", "B", "B", "B", "B", "B", "B", "B", "B", "B", "B", "B", "B", "B", "B", "B", "B", "B", "V", "V", "V", "V", "V", "V", "V", "V", "V", "V", "V", "V", "B", "B", "B", "B", "B", "B", "B", "B", "B", "B", "B", "B", "B", "B", "B", "B", "B", "B", "B", "B", "B", "B", "B", "B", "V", "V", "V", "V", "V", "V", "V", "V", "V", "V", "V", "V", "B", "B", "B", "B", "B", "B", "B", "B", "B", "B", "B", "B", "B", "B", "B", "B", "B", "B", "B", "B", "B", "B", "B", "B", "V", "V", "V", "V", "V", "V", "V", "V", "V", "V", "V", "V", "Ga", "Ga", "Ga", "Ga", "Ga", "Ga", "Ga", "Ga", "Ga", "Ga", "Ga", "Ga", "Ga", "Ga", "Ga", "Ga", "Ga", "Ga", "Ga", "Ga", "Ga", "Ga", "Ga", "Ga", "Ga", "Ga", "Ga", "Ga", "Ga", "Ga", "Ga", "Ga", "Ga", "Ga", "Ga", "Ga", "Ga", "Ga", "Ga", "Ga", "Ga", "Ga", "Ga", "Ga", "Ga", "Ga", "Ga", "Ga", "Ga", "Ga", "Ga", "Ga", "Ga", "Ga", "Ga", "Ga", "Ga", "Ga", "Ga", "Ga"], "positions_angstrom": [[5.967, 1.723, 5.5], [2.984, 1.723, 5.5], [1.492, 4.307, 5.5], [4.475, 4.307, 5.5], [2.984, 6.89, 5.5], [7.459, 9.474, 5.5], [5.967, 6.89, 5.5], [4.475, 9.474, 5.5], [2.984, 12.058, 5.5], [5.967, 12.058, 5.5], [4.475, 14.642, 5.5], [7.459, 14.642, 5.5], [1.492, 0.862, 5.5], [4.475, 0.862, 5.5], [2.984, 3.446, 5.5], [5.967, 3.446, 5.5], [4.475, 6.029, 5.5], [2.984, 8.613, 5.5], [1.492, 6.029, 5.5], [5.967, 8.613, 5.5], [4.475, 11.197, 5.5], [7.459, 11.197, 5.5], [5.967, 13.78, 5.5], [2.984, 13.78, 5.5], [5.967, 0.0, 7.028], [2.983, 0.0, 7.028], [1.492, 2.584, 7.028], [4.475, 2.584, 7.028], [2.983, 5.168, 7.028], [7.458, 7.751, 7.028], [5.967, 5.168, 7.028], [4.475, 7.751, 7.028], [2.983, 10.335, 7.028], [5.967, 10.335, 7.028], [4.475, 12.919, 7.028], [7.458, 12.919, 7.028], [5.967, 1.722, 8.507], [2.983, 1.722, 8.507], [1.492, 4.306, 8.507], [4.475, 4.306, 8.507], [2.983, 6.89, 8.507], [7.459, 9.474, 8.507], [5.967, 6.89, 8.507], [4.475, 9.474, 8.507], [2.983, 12.057, 8.507], [5.967, 12.057, 8.507], [4.475, 14.641, 8.507], [7.459, 14.641, 8.507], [1.492, 0.861, 8.507], [4.475, 0.861, 8.507], [2.983, 3.445, 8.507], [5.967, 3.445, 8.507], [4.475, 6.029, 8.507], [2.983, 8.612, 8.507], [1.492, 6.029, 8.507], [5.967, 8.612, 8.507], [4.475, 11.196, 8.507], [7.458, 11.196, 8.507], [5.967, 13.78, 8.507], [2.983, 13.78, 8.507], [-0.001, -0.003, 10.014], [2.985, -0.002, 10.016], [1.491, 2.584, 10.004], [4.476, 2.584, 10.003], [2.984, 5.168, 10.005], [1.492, 7.751, 10.003], [5.967, 5.167, 10.004], [4.476, 7.751, 10.004], [2.982, 10.338, 10.016], [5.968, 10.338, 10.014], [4.475, 12.919, 10.013], [7.459, 12.918, 10.018], [5.967, 1.717, 11.532], [2.983, 1.717, 11.534], [1.492, 4.307, 11.525], [4.476, 4.308, 11.546], [2.986, 6.888, 11.53], [7.46, 9.481, 11.556], [5.966, 6.887, 11.53], [4.476, 9.476, 11.556], [2.981, 12.057, 11.562], [5.969, 12.056, 11.56], [4.475, 14.643, 11.544], [7.459, 14.643, 11.559], [1.492, 0.858, 11.556], [4.474, 0.854, 11.556], [2.982, 3.447, 11.53], [5.969, 3.448, 11.53], [4.476, 6.028, 11.524], [2.985, 8.618, 11.534], [1.492, 6.027, 11.546], [5.967, 8.618, 11.531], [4.476, 11.194, 11.544], [7.459, 11.194, 11.559], [5.969, 13.78, 11.563], [2.981, 13.781, 11.56], [8.959, 15.496, 12.953], [5.957, 15.494, 12.962], [1.49, 2.592, 12.896], [4.478, 2.573, 12.868], [2.985, 5.168, 12.912], [7.458, 7.763, 12.867], [5.968, 5.167, 12.915], [4.478, 7.742, 12.896], [2.995, 10.344, 12.962], [5.959, 10.342, 12.953], [4.474, 12.918, 12.896], [7.459, 12.918, 12.932], [4.463, 5.875, 14.99], [3.036, 2.0, 14.897], [7.489, 14.596, 15.041], [4.492, 11.457, 15.026], [2.935, 8.338, 14.895], [6.019, 8.304, 14.911], [1.513, 4.464, 14.989], [5.919, 2.034, 14.912], [4.483, 14.394, 15.022], [7.441, 11.249, 15.041], [3.161, 3.702, 16.86], [0.152, 0.383, 16.832], [6.099, 12.969, 16.832], [3.084, 9.969, 16.829], [6.19, 6.598, 16.847], [2.823, 6.646, 16.866], [5.761, 3.746, 16.85], [5.887, 15.876, 16.834], [2.909, 12.879, 16.83], [5.835, 9.959, 16.833], [3.253, 6.985, 19.296], [6.237, 3.885, 19.296], [3.253, 0.784, 19.296], [3.253, 13.186, 19.296], [6.237, 10.086, 19.296], [5.729, 6.458, 19.296], [2.746, 3.358, 19.296], [8.713, 15.76, 19.296], [5.729, 12.659, 19.296], [2.746, 9.559, 19.296], [1.762, 5.435, 20.721], [4.745, 2.335, 20.721], [4.745, 14.737, 20.721], [7.728, 11.636, 20.721], [4.745, 8.536, 20.721], [4.238, 4.908, 20.721], [1.254, 1.808, 20.721], [7.221, 14.209, 20.721], [4.238, 11.109, 20.721], [7.221, 8.008, 20.721], [4.745, 5.435, 23.078], [1.762, 2.335, 23.078], [7.728, 14.737, 23.078], [4.745, 11.636, 23.078], [1.762, 8.536, 23.078], [4.238, 8.008, 23.078], [1.254, 4.908, 23.078], [4.238, 1.808, 23.078], [4.238, 14.209, 23.078], [7.221, 11.109, 23.078], [3.253, 3.885, 24.503], [0.27, 0.784, 24.503], [6.237, 13.186, 24.503], [3.253, 10.086, 24.503], [6.237, 6.985, 24.503], [2.746, 6.458, 24.503], [5.729, 3.358, 24.503], [5.729, 15.76, 24.503], [2.746, 12.659, 24.503], [5.729, 9.559, 24.503]]}, "work_of_adhesion_is_capped": "The calculated work to part is larger than the metal's own work of cohesion, so the work of adhesion is the latter. The work to part is the interface's, and a margin of under about 0.1 J/m² doesn't settle which would break first.", "notes_on_the_results": {"warnings": ["The first layer's atoms have moved sideways against one another by 0.8 Å in rms, so that layer has turned or rearranged under the rest of the film, and the results are for that structure. In PET-MAD this placing takes 3.76 J/m² to part, against a median of 3.76 for all 16.", "Relaxed from where they part, the two sides would give 4.15 J/m². The work to part is less, since a side lies lower when it's relaxed as it was first made.", "Ga(010) is a costly face of α-Ga (1.32 J/m², against 0.75 for (100) by the same method), so it overstates how strongly gallium can hold."]}, "run_times": ["search of a film's placings with PET-MAD (168 atoms): 274 s on 16 vCPUs (AMD EPYC).", "r²SCAN+rVV10 relaxation of a slab, 5 runs (60 to 168 atoms): 57 to 324 s each on 16 vCPUs (AMD EPYC, Intel Xeon)."]}